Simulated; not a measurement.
{"formula": "Ag2Ga5", "space_group": "R-3m", "property": "orbital make-up of the electronic states", "method": {"name": "r²SCAN, with Löwdin's projections of the states", "program": "our DFT code", "known_error": "In our tests on 61 crystals, our DFT code and VASP agreed within 0.05 eV on a centre and 1 point on a share nine times in ten, but another choice of orbitals often changes a share by 10 to 60% of itself, and typically moves a centre by 0.1 eV, or by 0.3 for an early metal's d and 0.7 for a metal's p."}, "notes": ["Our DFT code projects the states on free atoms' orbitals, made orthogonal by Löwdin's method, and our own script averages over energy, so counts and shares are approximate.", "A shell's centre is the mean energy of the middle 80% of its filled states, over all its element's atoms, and its marks are the means around their 10% and 90% points. Its count includes its share of the bonds, so a formally empty shell has one too.", "Energies are from the Fermi level, and states are counted down to −12 eV, or −17 for Ga 4s and Ga 4p. A shell may have gaps between its marks, so its centre is a mean and needn't be a level. Weight in a distant band can pull a mark far out, and the centre too.", "Densities of states are of both spins, and are converged to about 5%, except beside narrow peaks and in dips. Those at the Fermi level are averaged over about 0.1 eV, so beside a steep edge they take in its tail.", "The rest of the states lies in shells that aren't named, such as most elements' outer s, or in no orbital, as between the atoms. Most metals' empty p shells aren't projected on, so their neighbours' counts and shares take in part of that weight."], "values": {"filled_shells": {"Ag 4d": {"electrons_per_atom": 9.8, "centre_eV": -5.23, "lower_mark_eV": -6.3, "upper_mark_eV": -4.0}, "Ga 4s": {"electrons_per_atom": 1.3, "centre_eV": -5.39, "lower_mark_eV": -9.8, "upper_mark_eV": -1.0}, "Ga 4p": {"electrons_per_atom": 1.9, "centre_eV": -4.26, "lower_mark_eV": -8.9, "upper_mark_eV": -0.7}}, "states_at_the_fermi_level_per_eV_per_atom": 0.34, "mean_states_per_eV_per_atom_in_ranges_from_the_fermi_level": {"−1.5 to 0 eV": 0.34, "−0.3 to 0 eV": 0.36, "0 to 0.3 eV": 0.34, "0 to 1.5 eV": 0.36}, "shares_at_the_fermi_level_percent": {"Ga 4p": 57, "Ga 4s": 27, "Ag 4d": 5, "the rest": 11}, "states_at_the_fermi_level_per_eV_per_atom_of_its_element": {"Ag 4d": 0.065, "Ga 4s": 0.13, "Ga 4p": 0.27}}, "structure": {"cell": {"a": 4.737, "c": 19.309}, "sites": [["Ag", "6c", 0, 0, 0.1406], ["Ga", "3a", 0, 0, 0], ["Ga", "6c", 0, 0, 0.283], ["Ga", "6c", 0, 0, 0.4269]], "relaxed_in": "r²SCAN", "starting_structure": "a calculated one from the Alexandria database"}, "ground_state": {"method": "r²SCAN", "program": "our DFT code", "energy_above_hull_meV_per_atom": 168, "magnetic_order": "none"}, "notes_on_the_results": {"notes": ["Within 1.5 eV of the Fermi level the density of states, per eV and atom and averaged over about 0.1 eV, is highest (0.40) at +0.95 eV. Within 1.5 eV of the Fermi level it is lowest (0.25) at the lower end of that range.", "The remaining notes are on the crystal's structure and ground state.", "Another structure of this formula, one from Alexandria in space group C2/m, lies 43 meV per atom below the crystal."]}, "run_times": {"this_property": ["Our DFT code, r²SCAN single point with density of states (7 atoms, 9×9×9 k-mesh, 16×16×16 k-mesh for the density of states): 10 s on 16 vCPUs (AMD EPYC)."]}}